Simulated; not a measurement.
{"formula": "La2MgGeO6", "space_group": "R-3", "property": "surface energy and band edges", "of": {"face": "(1 0 -1 1)", "termination": "half a plane of Mg, with O at 0.91 Å beneath it as cut"}, "method": {"name": "r²SCAN on a slab, with HSE06 for the band edges that are marked so", "program": "dft", "known_error": "In our tests on ten faces, ionisation energies were on average 0.4 eV off in HSE06 and 0.8 in r²SCAN, and up to 1.1 and 1.7 too low (MgO), and seven faces' affinities 0.3 and 0.4 eV off on average, and up to 0.9 and 1.2; the surface energy is untested."}, "notes": ["The band edges are the crystal's own, and leave out the face's states in the gap.", "The cut leaves half of one plane on each side, and a face that ends in a whole plane can have very different values.", "The cut breaks 15.3 La–O (2.44 to 2.78 Å) and 11.5 Mg–O (2.04 Å) bonds per nm², for the two new faces together.", "The slab is bare and stoichiometric. A learned potential (PET-OMat) chose its cut and starting positions, from which r²SCAN relaxed it, with its middle held. A reconstruction may have been missed.", "The remaining notes are on the crystal's structure and ground state.", "The gap in r²SCAN is typically 20 to 30% too narrow, by our tests."], "caution": "Some of these results are doubtful; see the notes after them.", "values": {"surface_energy_J_per_m2": 1.77, "ionisation_energy_eV": 4.19, "electron_affinity_eV": -0.69, "ionisation_energy_hse06_eV": 4.81, "electron_affinity_hse06_eV": -1.18, "gap_at_face_eV": 2.88, "filled_surface_states_above_valence_top_eV": 0.11, "empty_surface_states_below_conduction_bottom_eV": 1.9, "tensile_surface_stress_averaged_over_directions_N_per_m": -0.9, "outer_atoms_move_out_from_slab_middle_A": {"Mg": -0.35}}, "structure": {"cell": {"a": 5.521, "c": 13.334}, "sites": [["La", "6c", 0, 0, 0.2506], ["Mg", "3a", 0, 0, 0], ["Ge", "3b", 0, 0, 0.5], ["O", "18f", 0.0148, 0.4494, 0.2477]], "relaxed_in": "r²SCAN", "starting_structure": "a measured one from the Crystallography Open Database", "slab": {"atoms": 100, "thickness_A": 22.5, "surface_cell": {"a": 5.52, "b": 9.44, "gamma": 90.0}}}, "ground_state": {"method": "r²SCAN", "program": "dft", "energy_above_hull_meV_per_atom": 0, "magnetic_order": "none"}, "notes_on_the_results": {"notes": ["The lowest of the face's empty states lies only 1.21 eV under the vacuum level, and so may reach well outside the face.", "The surface stress isn't converged with thickness: a thinner slab gives -0.6 N/m.", "The remaining notes are on the crystal's structure and ground state.", "The crystal's relaxation began in space group R3 with 10 atoms in the primitive cell, and ended within 0.03 Å of the higher symmetry of space group R-3."]}, "run_times": {"this_property": ["The learned potential PET-OMat, first guess at the structure, which DFT may not use (10 atoms): 7 s on 4 vCPUs (Intel Xeon).", "The learned potential PET-OMat, screening and relaxations of candidate slabs, 3 runs (at most 128 atoms): from 73 s (1 face) to 9.6 min (13 faces) on 16 vCPUs, summing to 13 min.", "r²SCAN relaxation in a fixed cell, 2 runs (40 atoms, 9 k-points, cell with vacuum): 49 s (7 steps) and 69 s (9 steps) on 4 vCPUs.", "r²SCAN relaxation in a fixed cell, 4 runs (cell with vacuum): from 29 s (60 atoms, 6 k-points, 7 steps) to 70 s (100 atoms, 6 k-points, 7 steps) on 16 vCPUs (AMD EPYC), summing to 2.8 min.", "r²SCAN single point, 3 runs: from 13 s (10 atoms, 108 k-points) to 31 s (40 atoms, 12 k-points, cell with vacuum) on 4 vCPUs, summing to 57 s.", "r²SCAN single point, 9 runs: from 7 s (40 atoms, 6 k-points, cell with vacuum) to 50 s (100 atoms, 12 k-points, cell with vacuum) on 16 vCPUs (AMD EPYC), summing to 2.9 min.", "r²SCAN single point with band energies, 3 runs (12 k-points, cell with vacuum): from 62 s (60 atoms, bands at 29 k-points) to 2.3 min (100 atoms, bands at 22 k-points) on 16 vCPUs (AMD EPYC), summing to 4.5 min.", "r²SCAN single point with band energies, 2 runs (10 atoms, bands at 1 k-point): 5 s (50 k-points) and 6 s (4×4×4 k-mesh) on 4 vCPUs (AMD EPYC).", "HSE06 single point with band energies (10 atoms, 50 k-points, bands at 3 k-points): 26 s on 16 vCPUs (Intel Xeon).", "HSE06 single point, 3 runs (6 k-points, cell with vacuum): from 47 s (40 atoms) to 99 s (60 atoms) on 16 vCPUs (AMD EPYC), summing to 3.3 min.", "Together these used 7.2 vCPU-hours.", "These runs were for 3 cuts of its faces together."]}}